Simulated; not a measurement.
{"what": "The least recoil energy that knocks Zr off a surface, as in sputtering and in the ion step of plasma atomic layer etching", "surface": "bare monoclinic ZrO₂(-111), then modified (O replaced by 2 F: 4 in the cell, or 3.0 per nm²)", "kick": "It's given to the Zr atom, along the outward normal.", "series": "Other records change the material, its ending, the modifier, its coverage, the kicked atoms or the angle.", "method": "Born–Oppenheimer molecular dynamics in plane-wave PAW DFT, with r²SCAN in VASP, a cutoff of 400 eV and no dipole correction. It has Γ alone, Gaussian smearing of 0.08 eV, whose free energy it follows, and the PAW files F, O and Zr_sv.", "search": "The kicked atoms are given one common velocity, and the rest start still, at 0 K. Velocity Verlet moves them on VASP's forces, with no thermostat and a time step that keeps each move under about 0.1 Å. As bonds stretch, the electrons are solved again from spin-polarised starts, and a lower state is taken. A trial near the threshold then goes back to about where that state became the lower. The energy that it still gains is added to the outward motion of the kicked atoms and their ligands. A trial ends once the leading atom has turned back, or has come clear, with whatever it carries, by 2.5 Å more than the covalent radii's sum and at least 4 Å, or by 0.8 Å less once it's over the whole slab and pulled by under 0.2 eV/Å. One that does neither in 1.6 ps or 700 steps, or that nears the slab's next image, counts as not leaving. One that is clear counts as leaving if it has energy to spare. That is its kinetic energy along the normal, less the binding that remains and the numerical drift of the total energy, of which a hot molecule, or one with atoms that weren't kicked, is charged only its rise's share. The binding comes from the slab and the fragment calculated apart, each neutral and as it stands. Kicks are tried until one that takes it off and one that doesn't lie within 6%. That assumes that a stronger kick never does less, which can fail where the atom runs into others or can take them with it. Where that seemed likely, a weaker kick was tried too.", "limits": "This is one site and one direction, and counts only the first flight. What leaves is taken to be neutral, and the electrons stay in their lowest state that was found. Their total spin is free to change, which a real flight may be too quick for, and would then cost more. There are no vibrations, which would spread the threshold, and no spin–orbit coupling, which would lower it for a heavy open-shell atom. It isn't the ion energy at which sputtering begins, since an ion passes on only part of its energy, and that has to be turned outwards.", "check_against_measurements": "Three thresholds in r²SCAN were checked against electron-beam damage. A threshold's largest part is the energy to free an atom, which was checked by 24 elements' cohesive energies, without zero-point or spin–orbit terms. In r²SCAN those are a mean of 0.36 eV (6%) off, and the differences between elements 0.51 eV (25%), of which 94% have the right sign. The three thresholds meet the marks that were set beforehand, and those differences miss theirs, of 20%. Neither check has a surface of this sort, so it's unchecked.", "slab": "Zr₃₆F₈O₆₈, over 133 Å². The slab was cut from the bulk crystal, with 3 trilayers, of which the lowest is held. Its back is bare and relaxed. The modified layer is the lowest, in r²SCAN+rVV10 in our DFT code, of those that learned potentials proposed after 8,866 trial structures. A plasma leaves a layer that is less ordered, and often thicker. Its lattice is r²SCAN+rVV10's, from our DFT code. Its free atoms were relaxed in r²SCAN in VASP, to a largest force of 0.04 eV/Å.", "threshold_in_r²SCAN": {"eV": 19.6, "between_eV": [19.36, 20.15], "found": "where the spare energy vanishes, by interpolation", "the_Zr_leaves_just_above_it_as": "ZrF₂O", "note": "After a kick of 19.36 eV, ZrF₂O comes clear, but too slowly along the normal to get away. It then still has 2.0 eV of sideways motion, and wasn't followed further, so it might bounce off, and a kick under this threshold remove it in the end."}, "the_kicked_atoms": {"about": "In r²SCAN, before the kick. Bonds are judged by distance, up to 1.25 times the covalent radii's sum, but none is counted between a compound's cations, and only one for an H on a non-metal. Bader's charges scatter by about 0.1 e between like atoms.", "kicked_mass_Da": 91.2, "depth_of_the_Zr_under_the_highest_atom_Å": 1.76, "bonds_to_the_rest_Å": {"Zr–O": [2.04, 2.09, 2.13, 2.14], "Zr–F": [2.14, 2.23, 2.34]}, "in_the_way": "Going straight, a kicked Zr would pass 2.03 Å from F 109. They're 2.34 Å apart at rest, and their covalent radii sum to 2.32. That atom is carried off too.", "Bader_charges_e": {"the_kicked_Zr": 2.72, "mean_of_the_atoms_that_hold_it": {"F": -0.77, "O": -1.31}}, "the_slab's_gap_on_these_k_points_eV": 4.12}, "frozen_removal_energy": {"about": "The energy to take the kicked atoms far away with every atom frozen, theirs and the slab's, as single points on the r²SCAN structure. The slab and the free atoms are each neutral, and each the lowest that a few starting spins led to. The other methods start from r²SCAN's electronic states, and only rVV10 has long-range dispersion. Nothing relaxes, so it's more than a desorption energy.", "eV": {"r²SCAN": 25.02, "r²SCAN+rVV10": 25.35, "PBEsol": 25.31, "RPBE": 22.92, "HSE06": 25.46}, "the_methods": "agree that it costs energy", "spread_eV": 2.54, "spread_%_of_r²SCAN's": 10.1, "moments_in_r²SCAN_μB": {"free Zr": 4, "the slab that is left": 3.96}, "note": "That is r²SCAN's lowest state of the free atom, but the real one's has 2 unpaired electrons, by ASE's table."}, "trials_in_r²SCAN": [{"kick_eV": 18.6, "outcome": "the Zr turned back", "after_fs": 297, "steps_calculated": 158, "highest_rise_Å": 3.93, "drift_of_the_total_energy_%_of_the_kick": 2.2}, {"kick_eV": 19.36, "outcome": "ZrF₂O comes clear, but would fall back", "after_fs": 443, "steps_calculated": 221, "highest_rise_Å": 5.12, "binding_that_remains_eV": -0.03, "spare_eV": -0.08, "drift_of_the_total_energy_%_of_the_kick": 3.4}, {"kick_eV": 20.15, "outcome": "ZrF₂O leaves", "after_fs": 242, "steps_calculated": 131, "highest_rise_Å": 4.98, "kinetic_energy_along_the_normal_eV": 0.52, "binding_that_remains_eV": 0.17, "spare_eV": 0.19, "drift_of_the_total_energy_%_of_the_kick": 1.9}, {"kick_eV": 21.26, "outcome": "ZrF₂O leaves", "after_fs": 210, "steps_calculated": 120, "highest_rise_Å": 5.33, "kinetic_energy_along_the_normal_eV": 1.56, "binding_that_remains_eV": 0.21, "spare_eV": 1.2, "drift_of_the_total_energy_%_of_the_kick": 1.4}, {"kick_eV": 24.31, "outcome": "ZrF₂O leaves", "after_fs": 136, "steps_calculated": 88, "highest_rise_Å": 4.6, "kinetic_energy_along_the_normal_eV": 4.59, "binding_that_remains_eV": 0.18, "spare_eV": 4.27, "drift_of_the_total_energy_%_of_the_kick": 1.0}, {"kick_eV": 35.33, "outcome": "ZrF₂O leaves", "after_fs": 92, "steps_calculated": 75, "highest_rise_Å": 4.82, "kinetic_energy_along_the_normal_eV": 11.83, "binding_that_remains_eV": 0.01, "spare_eV": 11.67, "gained_by_changes_of_spin_state_eV": 0.01, "drift_of_the_total_energy_%_of_the_kick": 0.6}], "the_slowest_flight_that_left": {"about": "In r²SCAN, after the kick of 20.15 eV. The rise, the kinetic energy and the pull are along the normal, for the centre of mass of the kicked atoms with any ligands that hung on them, less any that have broken away. Their moment is that within the PAW spheres, which hold only part of it.", "columns": ["fs", "rise_Å", "kinetic_energy_eV", "the_cell's_potential_energy_eV", "pull_back_eV_per_Å", "moment_μB"], "rows": [[8.31, 0.53, 18.19, 1.89, 6.32, 0.0], [17.41, 1.07, 14.51, 4.82, 6.9, 0.0], [25.9, 1.51, 11.39, 6.63, 7.3, 0.0], [37.77, 2.04, 7.22, 8.77, 8.54, 0.0], [54.16, 2.56, 3.01, 11.43, 6.09, 0.0], [77.91, 3.03, 1.05, 12.03, 3.67, 0.0], [118.5, 3.52, 0.85, 11.22, 1.53, 0.0], [158.9, 4.02, 1.26, 13.36, 0.42, 0.0], [193.16, 4.52, 1.35, 12.71, 0.95, 0.0]], "hardest_pull_eV_per_Å": 8.66, "at_a_rise_of_Å": 2.21, "as_ZrF₂O_comes_clear": {"angle_from_the_normal_deg": 59, "kinetic_energy_of_its_sideways_motion_eV": 1.49, "kinetic_energy_of_its_rotation_and_vibration_eV": 2.49, "kinetic_energy_of_the_slab_eV": 3.48, "largest_move_of_an_atom_of_the_slab_Å": 1.71}}, "least_energy_of_a_particle_that_could_give_the_kick": {"about": "By the kinematics of one elastic head-on collision, from the r²SCAN threshold. They hold only for one direct hit from behind the atom, as by an electron that has crossed a thin foil, and aren't thresholds for a plasma's ions.", "an_ion_eV": {"He": 122.0, "Ne": 33.0, "Ar": 23.1, "Kr": 19.6, "Xe": 20.3}, "an_electron_keV": 535.0}, "tests_of_the_method": {"The frozen removal energy in r²SCAN on a shifted 2×2 mesh": {"eV": 25.04, "difference_eV": 0.02, "difference_%": 0.1}}, "structure": {"about": "In Å, with atoms counted from 0.", "cell": [[11.97, 0.0, 0.0], [-4.981, 11.115, 0.0], [0.0, 0.0, 23.6]], "symbols": ["O", "O", "O", "O", "O", "O", "O", "O", "O", "Zr", "Zr", "Zr", "O", "O", "O", "Zr", "Zr", "Zr", "Zr", "Zr", "Zr", "O", "O", "O", "Zr", "Zr", "Zr", "O", "O", "O", "O", "O", "O", "O", "O", "O", "O", "O", "O", "O", "O", "O", "O", "O", "O", "Zr", "Zr", "Zr", "O", "O", "O", "Zr", "Zr", "Zr", "Zr", "Zr", "Zr", "O", "O", "O", "Zr", "Zr", "Zr", "O", "O", "O", "O", "O", "O", "O", "O", "O", "O", "O", "O", "O", "O", "O", "O", "O", "O", "Zr", "Zr", "Zr", "O", "O", "O", "Zr", "Zr", "Zr", "Zr", "Zr", "Zr", "O", "O", "O", "Zr", "Zr", "Zr", "O", "O", "O", "O", "F", "O", "F", "F", "F", "F", "F", "F", "F"], "positions": [[-3.298, 10.642, 2.0], [2.352, 6.937, 2.0], [8.003, 3.232, 2.0], [5.032, 4.147, 2.446], [10.682, 0.442, 2.446], [-0.619, 7.852, 2.446], [4.436, 0.532, 2.537], [5.106, 7.942, 2.537], [-1.214, 4.237, 2.537], [-1.773, 9.757, 2.899], [3.877, 6.052, 2.899], [9.528, 2.347, 2.899], [2.582, 4.364, 2.926], [8.232, 0.659, 2.926], [-3.069, 8.069, 2.926], [3.832, 2.599, 3.155], [4.501, 10.009, 3.155], [-1.819, 6.304, 3.155], [0.657, 3.833, 3.431], [6.307, 0.128, 3.431], [6.976, 7.538, 3.431], [1.8, 2.027, 3.142], [2.47, 9.437, 3.142], [8.12, 5.732, 3.142], [0.589, 0.353, 3.428], [1.258, 7.762, 3.428], [6.909, 4.058, 3.428], [5.876, 2.143, 3.948], [6.546, 9.553, 3.948], [0.226, 5.848, 3.948], [0.108, 9.667, 4.149], [5.758, 5.962, 4.149], [-0.562, 2.257, 4.149], [-2.708, 10.508, 4.498], [2.943, 6.803, 4.498], [8.593, 3.098, 4.498], [3.778, 2.992, 5.128], [4.445, 10.377, 5.149], [-1.886, 6.686, 5.151], [1.042, 3.924, 5.52], [6.707, 0.204, 5.516], [7.389, 7.63, 5.542], [0.251, 0.307, 5.744], [0.922, 7.741, 5.748], [6.576, 4.034, 5.749], [5.557, 2.073, 6.049], [6.225, 9.478, 6.057], [-0.124, 5.794, 6.085], [4.249, 0.472, 6.149], [4.925, 7.882, 6.173], [-1.407, 4.161, 6.183], [0.391, 9.733, 6.322], [6.051, 6.036, 6.332], [-0.284, 2.316, 6.29], [-2.68, 11.001, 6.485], [2.958, 7.3, 6.49], [8.603, 3.579, 6.506], [-1.545, 9.149, 6.607], [4.117, 5.439, 6.62], [9.755, 1.72, 6.611], [2.795, 3.88, 6.746], [8.443, 0.159, 6.786], [-2.806, 7.544, 6.84], [1.776, 1.905, 7.071], [2.46, 9.304, 7.124], [8.104, 5.595, 7.148], [1.674, 5.712, 7.306], [7.304, 1.978, 7.291], [-3.976, 9.402, 7.367], [4.492, 2.87, 7.626], [5.223, 10.33, 7.664], [-1.148, 6.571, 7.667], [0.515, 10.389, 8.34], [6.106, 6.639, 8.377], [-0.2, 2.86, 8.348], [-2.305, 11.149, 8.601], [3.363, 7.385, 8.601], [8.982, 3.597, 8.628], [2.472, 3.796, 8.875], [8.136, 0.095, 8.925], [-3.174, 7.47, 9.034], [1.556, 1.815, 9.216], [2.178, 9.189, 9.264], [7.846, 5.478, 9.277], [0.262, 0.218, 9.465], [0.902, 7.608, 9.334], [6.517, 3.932, 9.238], [2.095, 5.825, 9.51], [7.717, 2.103, 9.536], [-3.623, 9.515, 9.495], [4.566, 3.353, 9.568], [5.238, 10.743, 9.622], [-1.035, 6.901, 9.816], [5.774, 1.55, 9.988], [6.49, 8.961, 10.05], [0.208, 5.185, 10.011], [-0.609, 11.113, 9.884], [4.994, 7.287, 9.929], [-1.271, 3.517, 9.899], [4.167, 5.297, 10.087], [9.82, 1.605, 10.171], [4.006, 9.197, 10.282], [-2.321, 5.304, 10.282], [8.033, 3.129, 11.22], [3.317, 1.813, 10.314], [-1.152, 7.526, 11.648], [0.434, 2.605, 10.853], [-1.343, 9.033, 9.539], [0.956, 10.021, 10.845], [-2.517, 10.418, 11.052], [6.684, 6.299, 10.868], [2.779, 7.027, 11.088]], "held_atoms": [0, 1, 2, 3, 4, 5, 6, 7, 8, 9, 10, 11, 12, 13, 14, 15, 16, 17, 18, 19, 20, 21, 22, 23, 24, 25, 26, 27, 28, 29, 30, 31, 32, 33, 34, 35], "kicked_atoms": [96], "direction_of_the_kick": [0, 0, 1], "moves_of_over_0.2_Å_by_the_end_of_the_trial_at_20.15_eV": {"O 36": [-0.12, -0.19, 0.09], "O 48": [-0.04, -0.06, 0.26], "O 58": [0.0, -0.15, -0.17], "Zr 60": [0.04, -0.17, 0.15], "O 63": [-0.05, -0.02, 0.2], "O 64": [0.07, -0.21, -0.1], "O 66": [0.1, -0.21, 0.29], "O 69": [0.19, 0.03, 0.12], "O 72": [-0.22, -0.77, 0.12], "O 73": [-0.01, -0.25, 0.09], "O 74": [-0.13, -0.2, 0.14], "O 75": [-0.45, -0.11, 0.19], "O 76": [-0.07, -0.2, 0.12], "O 78": [0.15, -0.6, 0.55], "O 79": [-0.17, -0.23, -0.11], "Zr 81": [-0.39, -0.19, 0.13], "O 84": [-0.13, -0.21, 0.75], "O 85": [0.11, -0.22, 0.4], "O 86": [0.02, -0.05, 0.46], "Zr 87": [-0.05, -0.18, 0.23], "Zr 89": [-0.23, -0.15, 0.1], "Zr 90": [0.11, -0.34, 0.11], "Zr 91": [-0.14, -0.23, 0.2], "O 93": [0.11, -0.18, 0.09], "O 94": [-0.26, -0.21, -0.22], "O 95": [-0.21, -0.23, -0.02], "Zr 96": [0.15, 2.26, 4.98], "Zr 97": [-0.19, -0.16, 0.15], "Zr 98": [-0.23, 0.0, 0.37], "O 99": [0.02, -0.26, -0.12], "O 100": [-0.14, -0.15, -0.01], "O 101": [-0.14, -0.19, 0.16], "O 102": [-0.12, 0.16, 0.26], "F 103": [0.57, 0.03, 0.15], "O 104": [-0.08, -0.36, 3.29], "F 105": [0.41, -0.37, 0.13], "F 106": [-0.26, 0.01, 0.26], "F 107": [-1.07, -0.27, 1.31], "F 108": [0.26, 2.58, 4.46], "F 109": [2.61, 4.67, 3.29], "F 111": [0.18, -0.29, 0.25]}}, "run_times": ["r²SCAN relaxation in VASP (112 atoms): 978 s on 32 vCPUs (AMD EPYC).", "single point in VASP (r²SCAN), 9 runs (108 to 112 atoms): 106 to 1,991 s each on 32 vCPUs (AMD EPYC, Intel Xeon).", "single points of a free atom or molecule in VASP, in several spin states (r²SCAN), 6 runs (1 to 4 atoms): 103 to 1,186 s each on 16 vCPUs (AMD EPYC, Intel Xeon).", "a leg of a r²SCAN trajectory in VASP, 21 runs (112 atoms): 767 to 5,504 s each on 32 vCPUs (AMD EPYC, Intel Xeon).", "single points in VASP (r²SCAN, r²SCAN+rVV10, PBEsol, RPBE), 2 runs (111 to 112 atoms): 235 to 1,557 s each on 32 vCPUs (AMD EPYC).", "single points of a free atom or molecule in VASP, in several spin states (r²SCAN, r²SCAN+rVV10, PBEsol, RPBE) (1 atoms): 1,006 s on 16 vCPUs (AMD EPYC).", "r²SCAN single point in VASP, with Bader's charges by critic2 (112 atoms): 287 s on 32 vCPUs (Intel Xeon).", "single points in VASP (r²SCAN, HSE06), 2 runs (111 to 112 atoms): 1,099 to 2,539 s each on 32 vCPUs (AMD EPYC).", "single points of a free atom or molecule in VASP, in several spin states (r²SCAN, HSE06) (1 atoms): 779 s on 16 vCPUs (Intel Xeon)."]}